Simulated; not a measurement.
{"material": "amorphous Sn₁₃Se₈₇", "family": "infrared chalcogenide glasses", "design": {"base": "Se", "second": "Sn", "second_percent": 13, "third": null, "third_percent": 0, "fourth": null, "fourth_percent": 0}, "nominal_atomic_percent": {"Se": 87.0, "Sn": 13.0}, "method": "One cell of this glass, which learned potentials quenched from the melt and DFT then relaxed. One cell's values scatter about the glass's. The melts were cooled under a load, which was chosen to bring six trial glasses near their measured densities. So fast a quench leaves more disorder than a real glass has, and the composition may really crystallise or unmix. VASP then calculated the cells in r²SCAN+rVV10 at one k-point, without spin. A cell counts as relaxed if no force is over 0.15 eV/Å. A learned potential proposes how the ions follow a strain or a field, and directions in which it slides are pinned. That can leave one cell's modulus a fifth too high. The moduli are Voigt's averages, an upper bound. Neighbours are counted within 0.4 Å of the sum of their covalent radii but not across four-membered rings, and their means are over the atoms. The mean bond length averages each kind of bond's median. The formation energy is from the elements' crystals and molecules, whose runs had their own cutoff and k-meshes, with no correction. The electrons' responses are plain r²SCAN's. The spectrum is of independent electrons on a finer mesh, with the empty bands raised by HSE06's shift. Tauc's line is fitted where α is 100,000 to 400,000 per cm. The index is at 1550 nm, from that spectrum alone. The index leaves out the defects' absorption, below the Tauc gap or under 0.25 eV in r²SCAN. A nearly gapless cell's index can be a fifth from the others'.", "check_against_measurements": {"summary": "Against measurements on chalcogenide films and glasses, this method's mean error, and its root-mean-square error in a change, were: density 3% low and 4% (32 cases, and 1 with no value); Young's modulus 14% low and 20% (32 cases); index 7% high and 11% (18 cases); dielectric constant κ 4% high and 24% (8 cases, and 2 with no value); Tauc gap 22% low and 29% (27 cases). Over amorphous materials of all sorts, they were 1% high and 2% for 50 bond lengths, and 1% high and 13% for 53 coordination numbers. Between like materials the Tauc gap did no better than predicting no change. There were too few cases to judge dielectric constant κ. No formation energy or thermal conductivity was compared.", "properties": {"density": {"bar": "met", "least_change_taken_as_resolved": "10%"}, "Young's modulus": {"bar": "missed, with an error in a change of 20%, against a bar of 13% and 44% for predicting no change", "least_change_taken_as_resolved": "22%"}, "refractive index": {"bar": "missed, with an error in a change of 11%, against a bar of 3.5% and 22% for predicting no change", "least_change_taken_as_resolved": "13%"}, "mean bond length": {"bar": "missed, with an error in a change of 2.7% among films, against a bar of 2% and 22% for predicting no change", "least_change_taken_as_resolved": "4%"}, "mean coordination number": {"bar": "missed, with an error in a change of 13% (15% among films), against a bar of 10% and 69% for predicting no change", "least_change_taken_as_resolved": "17%"}}, "failed": {"Tauc gap, between like materials": "an error in a change of 29%, against a bar of 9% and 24% for predicting no change"}}, "atoms_in_the_cell": {"Se": 87, "Sn": 13}, "density_g_per_cm3": 4.414, "youngs_modulus_gpa": 14.821, "mean_coordination": 2.26, "mean_bond_length_angstrom": 2.46, "formation_energy_ev_per_atom": -0.045, "static_dielectric_constant": 9.374, "refractive_index": 2.693, "tauc_gap_ev": 1.515, "bulk_modulus_gpa": 11.094, "shear_modulus_gpa": 5.801, "electronic_dielectric_constant": 7.101, "hse06_gap_between_levels_at_gamma_ev": 1.605, "failures": [], "structure_from_the_learned_potential": {"cubic_cell_side_angstrom": 14.629, "positions_angstrom": {"Se": [[9.643, 3.973, 9.954], [1.375, 10.652, 0.517], [2.366, 13.547, 2.427], [13.831, 14.023, 12.467], [2.535, 6.783, 9.673], [6.89, 2.886, 5.409], [7.999, 10.165, 10.533], [3.307, 2.861, 4.245], [13.251, 0.215, 2.153], [1.117, 12.423, 9.219], [7.242, 12.853, 8.355], [4.038, 4.752, 3.064], [4.634, 11.047, 10.062], [2.233, 1.918, 2.362], [10.214, 10.485, 10.023], [7.326, 13.292, 12.395], [1.111, 10.238, 5.068], [2.352, 2.187, 12.688], [12.324, 6.613, 5.963], [11.698, 0.609, 6.074], [0.679, 0.322, 6.073], [6.614, 1.312, 1.522], [14.449, 8.962, 3.487], [2.643, 3.499, 8.965], [5.692, 13.853, 1.04], [4.067, 0.753, 13.365], [4.509, 9.456, 11.89], [7.41, 10.557, 3.166], [13.122, 11.884, 6.37], [10.319, 0.591, 13.38], [3.498, 4.154, 12.042], [0.453, 3.851, 8.229], [6.053, 9.352, 6.505], [10.817, 8.644, 13.766], [9.404, 14.024, 11.591], [10.762, 8.111, 4.979], [4.233, 13.883, 3.778], [11.1, 13.079, 6.789], [13.649, 10.131, 12.469], [14.571, 7.325, 0.17], [5.51, 5.917, 6.5], [8.973, 11.644, 4.636], [4.958, 11.079, 5.338], [7.84, 7.928, 11.415], [11.852, 1.804, 8.095], [12.508, 13.918, 10.553], [7.978, 11.331, 13.562], [10.69, 5.662, 11.115], [2.879, 11.188, 2.152], [13.976, 4.207, 10.273], [7.606, 6.506, 7.408], [1.812, 6.385, 6.026], [13.67, 0.857, 9.175], [1.251, 5.848, 13.513], [9.741, 2.707, 3.614], [10.328, 4.121, 5.401], [6.552, 2.078, 11.331], [3.221, 11.593, 6.922], [11.125, 13.455, 0.067], [12.084, 4.615, 12.764], [7.309, 4.061, 10.413], [4.512, 0.65, 7.796], [4.624, 4.658, 14.017], [13.085, 7.767, 7.827], [5.576, 7.669, 10.827], [13.877, 11.095, 8.393], [4.024, 8.466, 3.256], [12.985, 2.091, 0.759], [8.478, 5.806, 13.858], [5.997, 8.864, 0.367], [11.277, 5.986, 2.164], [9.889, 13.576, 2.053], [5.135, 3.653, 6.939], [13.363, 8.374, 10.956], [10.254, 9.638, 7.805], [8.497, 3.654, 0.088], [2.239, 9.029, 9.114], [2.972, 1.207, 9.482], [4.03, 13.041, 11.056], [6.949, 0.598, 5.429], [8.306, 0.02, 7.35], [9.847, 9.204, 1.208], [1.997, 5.371, 2.068], [2.64, 11.776, 13.308], [13.678, 3.591, 4.488], [4.283, 7.464, 1.119], [7.127, 6.318, 3.354]], "Sn": [[0.198, 1.42, 3.805], [1.752, 7.323, 3.684], [7.983, 7.405, 1.202], [0.654, 12.0, 11.714], [12.143, 6.544, 14.471], [6.182, 2.578, 13.889], [7.775, 12.322, 1.286], [3.062, 14.05, 6.061], [8.116, 10.832, 6.939], [11.942, 3.557, 2.6], [8.923, 6.306, 5.161], [0.813, 8.556, 7.018], [0.43, 6.391, 11.143]]}}, "structure_relaxed_by_dft": {"cubic_cell_side_angstrom": 14.683, "positions_angstrom": {"Se": [[9.251, 3.862, 10.079], [1.245, 10.464, 0.8], [2.314, 13.648, 2.391], [13.916, 13.934, 12.642], [2.443, 6.664, 9.744], [7.28, 2.94, 5.856], [8.268, 10.323, 10.694], [3.617, 2.972, 4.19], [13.521, 0.407, 2.096], [1.158, 12.226, 9.448], [7.193, 12.82, 8.382], [4.147, 4.96, 3.015], [5.235, 11.689, 11.626], [2.522, 1.988, 2.338], [10.44, 10.458, 9.942], [7.721, 13.439, 12.584], [1.109, 10.216, 5.151], [1.999, 1.856, 12.382], [12.318, 6.588, 5.998], [11.692, 0.612, 6.322], [0.739, 0.407, 6.009], [6.111, 1.186, 1.612], [14.473, 8.966, 3.556], [2.52, 3.642, 8.764], [5.635, 13.731, 0.773], [3.185, 14.667, 12.99], [4.244, 9.49, 11.751], [7.51, 10.761, 3.188], [13.268, 11.956, 6.542], [10.625, 0.793, 13.299], [3.447, 3.748, 12.018], [0.274, 3.832, 8.151], [6.127, 9.399, 6.417], [10.772, 8.566, 13.65], [9.753, 14.078, 11.611], [10.887, 8.167, 4.879], [4.227, 13.846, 3.721], [11.207, 13.092, 6.981], [13.56, 10.076, 12.562], [14.492, 7.066, 0.089], [5.698, 5.993, 6.356], [9.048, 11.863, 4.692], [4.973, 11.163, 5.352], [7.64, 8.06, 11.164], [11.964, 1.719, 8.384], [12.734, 13.78, 10.632], [8.411, 11.478, 13.77], [10.433, 5.595, 11.056], [2.75, 11.207, 2.389], [13.89, 4.126, 10.22], [7.806, 6.598, 7.278], [1.85, 6.357, 5.985], [13.862, 0.684, 9.252], [0.996, 5.516, 13.449], [10.039, 2.6, 3.518], [10.358, 4.112, 5.3], [6.69, 1.773, 11.898], [3.28, 11.675, 7.024], [11.2, 13.818, 0.166], [11.858, 4.533, 12.669], [6.983, 3.788, 10.728], [4.604, 0.765, 7.548], [4.286, 4.29, 14.126], [13.136, 7.727, 7.865], [5.564, 8.344, 10.135], [13.952, 10.977, 8.52], [3.974, 8.587, 3.183], [13.333, 2.291, 0.681], [8.257, 5.955, 13.989], [6.005, 9.253, 0.379], [11.324, 6.028, 2.136], [9.811, 14.127, 2.024], [5.25, 3.763, 6.946], [13.311, 8.34, 10.987], [10.261, 9.605, 7.722], [8.347, 3.99, 0.592], [2.207, 8.931, 9.167], [3.05, 1.366, 9.2], [3.829, 13.421, 10.904], [7.316, 0.657, 5.498], [8.402, 14.595, 7.516], [10.029, 9.248, 1.096], [2.069, 5.442, 1.995], [2.547, 11.307, 13.619], [13.912, 3.745, 4.447], [4.317, 7.714, 0.971], [7.116, 6.628, 3.34]], "Sn": [[0.434, 1.59, 3.738], [1.764, 7.342, 3.653], [7.935, 7.718, 1.168], [0.648, 11.85, 11.951], [12.016, 6.434, 14.394], [6.36, 2.743, 14.256], [7.869, 12.557, 1.339], [3.069, 14.07, 5.995], [8.16, 10.897, 6.916], [12.185, 3.64, 2.546], [9.037, 6.375, 4.99], [0.825, 8.468, 7.044], [0.284, 6.305, 11.111]]}}, "run_times": ["melt and quench on a learned NEP in LAMMPS, and an anneal on PET-MAD-S 1.6, 6 runs (100 atoms): 993 to 1,337 s each on 4 vCPUs (AMD EPYC, Intel Xeon).", "r²SCAN+rVV10 relaxation in VASP, 6 runs (100 atoms): 305 to 1,516 s each on 16 vCPUs (AMD EPYC, Intel Xeon).", "r²SCAN response to a field in VASP, with no result: 118 s on 16 vCPUs (AMD EPYC).", "r²SCAN+rVV10 elastic constants in VASP, 6 runs (100 atoms): 711 to 1,106 s each on 16 vCPUs (AMD EPYC, Intel Xeon).", "HSE06 levels in VASP, 4 runs (100 atoms): 170 to 297 s each on 16 vCPUs (AMD EPYC, Intel Xeon).", "r²SCAN optical spectrum in VASP, 4 runs (100 atoms): 382 to 785 s each on 16 vCPUs (AMD EPYC).", "r²SCAN response to a field in VASP, 3 runs (100 atoms): 1,708 to 2,607 s each on 16 vCPUs (AMD EPYC).", "r²SCAN+rVV10 force constants in VASP, 3 runs (100 atoms): 370 to 647 s each on 16 vCPUs (AMD EPYC)."]}